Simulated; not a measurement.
{"formula": "Cu2CdSiTe2S2", "space_group": "Fmm2", "property": "point defect", "of": {"defect": "Cu vacancy"}, "method": {"name": "HSE06 supercell at one k-point, with the atoms held where r²SCAN left them after a search in PBEsol, and corrected for its size", "program": "VASP 6.6.1, with our DFT code for the band gap and the permittivities, and pydefect 0.10.1 for the correction"}, "notes": ["Charges from +1 to −1 were calculated, in a supercell of 48 atoms whose images lie 10.7 Å apart. There, at one mean-value k-point, away from Γ, VASP relaxed six defect structures with PBEsol, and then, with r²SCAN, the best at each charge that the defect held. A relaxation stops, often at its first step in the second functional, once it is predicted to gain under 4 meV more in the first or 8 meV in the second, and that gain is counted. One that runs out of steps may have up to 50 meV left. The size correction (after Kumagai and Oba) uses a static permittivity of 10.9 to 12.3 by axis.", "A shallow level's depth isn't the hybrid's own, since the model takes its mass and permittivity from the study in r²SCAN.", "The remaining notes are on the crystal's structure and ground state.", "r²SCAN puts Cu's and Ag's filled d levels too high, so such a compound's gap is typically 0.6 to 1.1 eV too narrow, and can close."], "caution": "Some of these results are doubtful; see the notes after them.", "values": {"host_band_gap_eV": 1.17, "stable_charges": [0, -1], "transition_levels": [{"charges": "0/-1", "above_valence_band_eV": 0.05, "below_conduction_band_eV": 1.12, "kind": "shallow acceptor"}]}, "structure": {"cell": {"a": 8.194, "b": 8.265, "c": 11.006}, "sites": [["Cu", "8b", 0.25, 0.25, 0], ["Cd", "4a", 0, 0, 0.2079], ["Si", "4a", 0, 0, 0.7114], ["Te", "8c", 0, 0.231, 0.859], ["S", "8d", 0.2143, 0, 0.5947]], "relaxed_in": "r²SCAN", "starting_structure": "a calculated one from the Open Quantum Materials Database"}, "ground_state": {"method": "r²SCAN", "program": "our DFT code", "energy_above_hull_meV_per_atom": 77, "magnetic_order": "none"}, "notes_on_the_results": {"notes": ["VASP then ran HSE06 on two of the defect's structures and on the perfect cell, with the atoms held. Those are the states that were stable in r²SCAN or might become so, and the hybrid hasn't tested any other charge. The valence-band top is the perfect cell's highest level, moved by r²SCAN's step from its k-point to the true top, and the gap of 1.2 eV is HSE06's by our DFT code. These values leave out spin–orbit coupling, which narrows the ground state's gap by 0.02 eV.", "As the Fermi level rises through the gap, the defect's charge goes from 0 to −1. (0/−1) is shallow: no deeper state of its hole was found, and a hydrogen-like model with a calculated band mass of 0.53 free-electron masses binds it by roughly 0.052 eV. No positive state was found to be stable in the gap.", "Counting from the valence-band top, the study from r²SCAN's energies, in the same gap, has (0/−1) shallow, about 0.052 eV from the valence-band top by a hydrogen-like model.", "At a charge of −1, its 2 nearest S (at first 2.33 Å away) move about 0.05 Å outwards, and its 2 nearest Te (at first 2.57 Å away) move about 0.15 Å inwards.", "In HSE06 some of the charge is in a band at a charge of 0, so that state is left out.", "These further numbers aren't settled. A state at a charge of 0 isn't counted, since some of the charge is in a band. If it is counted, then by HSE06's own states, at 0 and −1, (0/−1) lies 0.21 eV above the valence-band top. The energy of so spread a hole depends on the cell. At its one k-point, the perfect crystal's highest filled level lies 0.07 eV below the valence-band top, and the hole gains up to 0.12 eV by exchange with itself."], "on_the_method": {"known_error": "This sort of defect wasn't checked systematically, but donors' levels deeper than 0.1 eV were 0.3 eV from measured ones on average, and anion vacancies' 0.5 eV."}}, "run_times": {"this_property": ["Our DFT code, r²SCAN single point (8 atoms, 4×4×4 k-mesh): 12 s on 4 vCPUs (AMD EPYC).", "Our DFT code, HSE06 single point with band energies (8 atoms, 75 k-points, bands at 1 k-point): 56 s on 16 vCPUs (AMD EPYC).", "Our DFT code, r²SCAN single point with band energies (8 atoms, 5×5×5 k-mesh, bands at 4 k-points): 17 s on 4 vCPUs (AMD EPYC).", "Our DFT code, r²SCAN DFPT Γ-point phonons, permittivity and Born charges with their ground state (8 atoms, 200 k-points, further k-points of its own for the field's response): 84 s on 16 vCPUs (AMD EPYC).", "pydefect, finite-size charge corrections, 6 runs: 2 s each on 4 vCPUs (AMD EPYC), summing to 12 s.", "Its runs, timed or not, include those on the perfect crystal, and the semilocal search for the defect's structures."]}}